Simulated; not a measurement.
{"formula": "Ag4Bi2O5", "space_group": "Pnna", "property": "electronic permittivity and Born charges", "method": {"name": "HSE06 perturbation theory, with the ions held, on the structure from r²SCAN", "program": "dft", "known_error": "In our tests of HSE06 on 19 crystals without moments, the electronic permittivity was typically 2% from the measured one, and at worst 35% too low."}, "notes": ["Those differ slightly, which adds to the error of any difference between the runs, and can by itself fail a check.", "The indices and the reflectance, at normal incidence, hold well below the gap and above the vibrations, and the polarisability is by Clausius and Mossotti's relation. A single permittivity is a mean over directions, and the single index and the reflectance follow from the mean electronic permittivity. The principal indices are listed lowest first, and the birefringence is their spread.", "Tensors have x along a and y in the plane of a and b, and a Born tensor is that of the atom at its site's listed position, with a row for each direction of the field. An element's sites are numbered in the structure's order.", "The structure's stability wasn't tested in HSE06.", "The values leave out spin–orbit coupling.", "The remaining notes are on the crystal's structure and ground state.", "r²SCAN puts Cu's and Ag's filled d levels too high, so such a compound's gap is typically 0.8 to 1.5 eV too narrow, and can close."], "caution": "Some of these results are doubtful; see the notes after them.", "structure": {"cell": {"a": 14.286, "b": 5.836, "c": 8.73}, "sites": [["Ag", "4c", 0.25, 0, 0.0632], ["Ag", "4d", 0.748, 0.25, 0.25], ["Ag", "8e", 0.0795, 0.511, 0.6427], ["Bi", "8e", 0.1114, 0.5039, 0.0845], ["O", "4c", 0.25, 0, 0.563], ["O", "8e", 0.0444, 0.0536, 0.6271], ["O", "8e", 0.115, 0.6359, 0.4185]], "relaxed_in": "r²SCAN", "starting_structure": "a measured one from the Crystallography Open Database"}, "values": {"electronic_permittivity": 5.77, "refractive_index": 2.4, "principal_refractive_indices": [2.369, 2.383, 2.456], "birefringence": 0.087, "reflectance_below_the_gap": 0.17, "electronic_polarisability_Å3_per_formula_unit": 26.7, "electronic_permittivity_tensor": [[6.03, 0, 0], [0, 5.68, 0], [0, 0, 5.61]], "born_charges_e": [{"site": "Ag1", "mean": 0.87, "tensor": [[1.4, 0.43, 0], [0.7, 0.91, 0], [0, 0, 0.3]]}, {"site": "Ag2", "mean": 1.06, "tensor": [[0.84, 0, 0], [0, 1.23, -0.57], [0, -0.62, 1.12]]}, {"site": "Ag3", "mean": 1.12, "tensor": [[0.78, 0.22, -0.24], [0.31, 1.12, -0.33], [-0.16, -0.16, 1.47]]}, {"site": "Bi", "mean": 3.78, "tensor": [[4.91, 0.21, -0.48], [0.12, 3.12, 0.53], [-0.59, 0.47, 3.31]]}, {"site": "O1", "mean": -2.56, "tensor": [[-3.5, -0.05, 0], [-0.16, -1.94, 0], [0, 0, -2.25]]}, {"site": "O2", "mean": -2.45, "tensor": [[-3.39, -0.18, 0.04], [0.14, -1.47, -0.3], [-0.02, -0.27, -2.49]]}, {"site": "O3", "mean": -2.14, "tensor": [[-1.66, 0.51, -0.23], [0.17, -2.87, 0.1], [-0.13, -0.06, -1.87]]}]}, "ground_state": {"method": "r²SCAN", "program": "dft", "energy_above_hull_meV_per_atom": 6, "magnetic_order": "none"}, "notes_on_the_results": {"notes": ["The field's k-mesh was a little too coarse. So HSE06's response is corrected by two thirds of the change that r²SCAN shows from that mesh to a converged one, since HSE06's electronic permittivity changed by about that share in our tests. Uncorrected, the mean electronic permittivity is 5.69."]}, "run_times": {"this_property": ["HSE06 single point (44 atoms, 8 k-points): 70 s on 16 vCPUs (AMD EPYC).", "HSE06 DFPT permittivity and Born charges with their ground state (44 atoms, 8 k-points): 53 min on 32 vCPUs (Intel Xeon).", "r²SCAN DFPT permittivity and Born charges with their ground state (44 atoms, 8 k-points): 8.3 min on 16 vCPUs (AMD EPYC).", "r²SCAN DFPT permittivity and Born charges with their ground state (44 atoms, 24 k-points, further k-points of its own for the field's response): 2.5 min on 16 vCPUs (AMD EPYC).", "Together these used 32 vCPU-hours."]}}